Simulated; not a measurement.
{"formula": "V2Ru3Ge", "space_group": "Cmmm", "property": "Bader charges", "method": {"name": "r²SCAN, with Bader's analysis of the density", "program": "our DFT code", "known_error": "In our tests on over 100 crystals, our DFT code's and VASP's mean charges of an element differed by 0.01 e in the median, and by about 0.3 e at most, in perchlorates, where our DFT code's match a calculation with all the electrons."}, "notes": ["Sites are numbered by element in the order of the structure's list, and are given only where an element's atoms differ by 0.05 e or more.", "A Bader charge is not an oxidation state: in a salt it's usually smaller, and in an alloy it also counts how the atoms share the space.", "Our own script averages the atoms' charges, and gives any maximum of the density on a bond between two like atoms of a non-metal or metalloid to those atoms.", "Electrons between the atoms, as in an electride, count as an atom's unless the density has a maximum there.", "The remaining notes are on the crystal's structure and ground state.", "r²SCAN can give a metal moments that are too large, or that the real one lacks, and can choose the wrong order."], "caution": "The crystal's structure or ground state is in some doubt; see the notes after the results.", "structure": {"cell": {"a": 4.213, "b": 12.675, "c": 6.031}, "sites": [["V", "2a", 0, 0, 0], ["V", "2d", 0, 0, 0.5], ["V", "4i", 0, 0.3326, 0], ["Ru", "4l", 0, 0.5, 0.2482], ["Ru", "8n", 0, 0.1679, 0.2541], ["Ge", "4j", 0, 0.3393, 0.5]], "relaxed_in": "r²SCAN", "starting_structure": "a calculated one from the Alexandria database"}, "values": {"mean_charges_e": {"V": 1.14, "Ru": -0.83, "Ge": 0.22}, "charges_of_unlike_sites_e": {"Ru1": -0.91, "Ru2": -0.8}, "mean_basin_volumes_Å3": {"V": 9.2, "Ru": 16.6, "Ge": 12.3}}, "ground_state": {"method": "r²SCAN", "program": "our DFT code", "energy_above_hull_meV_per_atom": 32, "magnetic_order": "ferrimagnetic", "kind_of_order_is_decided_in_this_method": false}, "notes_on_the_results": {"notes": ["The remaining notes are on the crystal's structure and ground state.", "The magnetic order is undecided, since the lowest states are too close to rank with confidence."]}, "run_times": {"this_property": ["Our DFT code, r²SCAN single point with Bader charges (12 atoms, 540 k-points, spin-polarised): 47 s on 16 vCPUs (AMD EPYC)."]}}